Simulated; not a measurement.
{"series": "Capture at the levels of N_O in quartz-type GeO₂", "what_changes": "the charge", "about": "These values are gathered from the members' own records, and the series may have further members that aren't given here. A pair of members is compared in the methods that have both. The methods disagree on it if two put it in opposite orders, each by more than any stated margin, and it's otherwise too close to tell if one is within that margin. Signs are counted likewise. A percentage is null where the mean size is within the margin. Agreement between methods doesn't show that they're right.", "quantities": [{"quantity": "the level above the valence band, in eV", "methods_and_checks": ["DFT, in supercells of 120 to 224 sites, with the screened hybrid HSE06, r²SCAN with 1/ε∞ of exact exchange (DD-r²SCAN), the middle-range hybrid HISS and plain r²SCAN. Each has its own band edges and its own curves, along the line between the two charges' minima. A small v is a vacancy. HSE06's levels passed their lab check, missing 55 measured ones, mostly in Si, Ge and GaN, by 0.13 eV on average (10% of the gap), while HISS's and r²SCAN's failed it. HSE06's differences within a host missed by 0.14 eV, nearly their own mean size, its only three in oxides were about 0.4 eV too shallow, and no gate oxide or silicon nitride was checked."], "members": [{"member": "(+1/0)", "note": "Its own record has further notes. The search for starts, in HSE06 or r²SCAN, met a state well under its own lowest N_O(+1), at this charge or another, in which the host had rearranged further or another defect had formed. That state wasn't taken as a start.", "HSE06": 1.44, "DD-r²SCAN": 2.71, "HISS": 2.13, "r²SCAN": 0.59}, {"member": "(0/-1)", "HSE06": 3.53, "DD-r²SCAN": 4.94, "HISS": 4.37, "r²SCAN": 2.62}], "agreement": {"margin": 0.03, "all methods": {"on_each_member's_sign": {"agree": 2, "disagree": 0}, "on_each_pair's_order": {"disagree": 0}}, "DD-r²SCAN against HSE06": {"on_each_member's_sign": {"agree": 2, "disagree": 0}, "on_each_pair's_order": {"disagree": 0}, "mean_difference": 1.34, "mean_absolute_difference_as_percent_of_the_mean_size": 53.9, "mean_absolute_difference_in_changes_between_members_as_percent_of_their_mean_size": 6.7}, "HISS against HSE06": {"on_each_member's_sign": {"agree": 2, "disagree": 0}, "on_each_pair's_order": {"disagree": 0}, "mean_difference": 0.765, "mean_absolute_difference_as_percent_of_the_mean_size": 30.8, "mean_absolute_difference_in_changes_between_members_as_percent_of_their_mean_size": 7.2}, "r²SCAN against HSE06": {"on_each_member's_sign": {"agree": 2, "disagree": 0}, "on_each_pair's_order": {"disagree": 0}, "mean_difference": -0.88, "mean_absolute_difference_as_percent_of_the_mean_size": 35.4, "mean_absolute_difference_in_changes_between_members_as_percent_of_their_mean_size": 2.9}}}, {"quantity": "the mean of the two charges' relaxation energies, in eV", "methods_and_checks": ["DFT, in supercells of 120 to 224 sites, with the screened hybrid HSE06, r²SCAN with 1/ε∞ of exact exchange (DD-r²SCAN), the middle-range hybrid HISS and plain r²SCAN. Each has its own band edges and its own curves, along the line between the two charges' minima. A small v is a vacancy. These missed their lab check: 20 in HSE06, mostly in GaN, were too large by 0.17 eV on average (53% of their mean), as an offset and not a factor, though changes within a host were good to 28%."], "members": [{"member": "(+1/0)", "note": "Its own record has further notes. r²SCAN's rests on an extended curve.", "HSE06": 1.55, "DD-r²SCAN": 1.69, "HISS": 1.7, "r²SCAN": 1.3}, {"member": "(0/-1)", "HSE06": 1.14, "DD-r²SCAN": 1.21, "HISS": 1.21, "r²SCAN": 1.07}], "agreement": {"margin": 0.03, "all methods": {"on_each_member's_sign": {"agree": 2, "disagree": 0}, "on_each_pair's_order": {"disagree": 0}}, "DD-r²SCAN against HSE06": {"on_each_member's_sign": {"agree": 2, "disagree": 0}, "on_each_pair's_order": {"disagree": 0}, "mean_difference": 0.105, "mean_absolute_difference_as_percent_of_the_mean_size": 7.8, "mean_absolute_difference_in_changes_between_members_as_percent_of_their_mean_size": 17.1}, "HISS against HSE06": {"on_each_member's_sign": {"agree": 2, "disagree": 0}, "on_each_pair's_order": {"disagree": 0}, "mean_difference": 0.11, "mean_absolute_difference_as_percent_of_the_mean_size": 8.2, "mean_absolute_difference_in_changes_between_members_as_percent_of_their_mean_size": 19.5}, "r²SCAN against HSE06": {"on_each_member's_sign": {"agree": 2, "disagree": 0}, "on_each_pair's_order": {"disagree": 0}, "mean_difference": -0.16, "mean_absolute_difference_as_percent_of_the_mean_size": 11.9, "mean_absolute_difference_in_changes_between_members_as_percent_of_their_mean_size": 43.9}}}, {"quantity": "the classical barrier to capturing an electron, in eV, where the level is in the gap and the curves give one under 2.5", "methods_and_checks": ["DFT, in supercells of 120 to 224 sites, with the screened hybrid HSE06, r²SCAN with 1/ε∞ of exact exchange (DD-r²SCAN), the middle-range hybrid HISS and plain r²SCAN. Each has its own band edges and its own curves, along the line between the two charges' minima. A small v is a vacancy. These missed their lab check: half of 16 in HSE06 were 0.12 to 2.3 eV where the measured activation energy is under 0.09, so a high one doesn't show that the real capture is slow."], "members": [{"member": "(+1/0)", "note": "Its own record has further notes. HSE06's, DD-r²SCAN's, HISS's and r²SCAN's rest on an extended curve."}, {"member": "(0/-1)", "r²SCAN": 0.06}]}, {"quantity": "the classical barrier to capturing a hole, in eV, where the level is in the gap and the curves give one under 2.5", "methods_and_checks": ["DFT, in supercells of 120 to 224 sites, with the screened hybrid HSE06, r²SCAN with 1/ε∞ of exact exchange (DD-r²SCAN), the middle-range hybrid HISS and plain r²SCAN. Each has its own band edges and its own curves, along the line between the two charges' minima. A small v is a vacancy. These missed their lab check: half of 16 in HSE06 were 0.12 to 2.3 eV where the measured activation energy is under 0.09, so a high one doesn't show that the real capture is slow."], "members": [{"member": "(+1/0)", "note": "Its own record has further notes. HSE06's, DD-r²SCAN's and r²SCAN's rest on an extended curve.", "HSE06": 0.0, "HISS": 0.07, "r²SCAN": 0.07}, {"member": "(0/-1)", "note": "r²SCAN's rests on an extended curve."}]}]}